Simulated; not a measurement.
{"formula": "InGaO3", "space_group": "P6_3/mmc", "property": "relaxed structure and ground state", "method": {"name": "r²SCAN", "program": "dft", "in_general": "The crystal is relaxed with density functional theory in a plane-wave PAW code, using r²SCAN, a meta-GGA functional, with spin. DFT starts from a learned potential's guess (PET-MAD or PET-OMat) where that lies near the starting structure, and from the starting structure too where the guess goes far. A few collinear magnetic orders are tried wherever a moment survives, and the relaxation keeps the starting symmetry unless such an order lowers it. All this is at 0 K, for perfectly ordered crystals, without zero-point energy, spin–orbit coupling, a Hubbard U or long-range dispersion forces."}, "structure": {"cell": {"a": 3.321, "c": 12.045}, "sites": [["In", "2a", 0, 0, 0], ["Ga", "2c", "1/3", "2/3", 0.25], ["O", "2b", 0, 0, 0.25], ["O", "4f", "1/3", "2/3", 0.0875]], "relaxed_in": "r²SCAN", "starting_structure": "a measured one from the Crystallography Open Database", "before_relaxation": {"space_group": "P6_3/mmc", "cell": {"a": 3.31, "c": 12.039}, "sites": [["In", "2a", 0, 0, 0], ["Ga", "2c", "1/3", "2/3", 0.25], ["O", "2b", 0, 0, 0.25], ["O", "4f", "1/3", "2/3", 0.0861]]}}, "values": {"volume_Å3_per_atom": 11.5, "density_g_per_cm3": 6.71, "formation_energy_eV_per_atom": -1.971, "cohesive_energy_eV_per_atom": 4.72, "band_gap_eV": 2.22, "least_direct_gap_eV": 2.46, "magnetic_order": "none"}, "measured": ["Measured at an unlisted temperature: a = 3.310 Å and c = 12.039 Å (Shannon and Prewitt, Journal of Inorganic and Nuclear Chemistry 30, 1389, 1968; COD 4031807). The relaxed volume is 0.7% larger. In the measured cell, the relaxed fractional coordinates put every atom within 0.02 Å of its measured place."], "notes_on_the_results": {"notes": ["Relaxed InGaO₃: space group P6_3/mmc, 10 atoms in the primitive cell, 11.50 Å³ per atom, 6.71 g/cm³", "Neighbours: In has 6 O at 2.19 Å [InO₆ octahedron, angles 81 to 99°]. Ga has 5 O (3 at 1.92 and 2 at 1.96 Å) [GaO₅ trigonal bipyramid]. O1 has 3 Ga at 1.92 Å. O2 has 1 Ga at 1.96 Å and 3 In at 2.19 Å. The shortest In–In distance is 3.32 Å, Ga–Ga 3.32 Å and In–Ga 3.57 Å.", "Formation energy: −1.971 eV per atom, from tetragonal In (space group I4/mmm), α-Ga (space group Cmce) and O₂ molecules.", "Magnetism: no moments survive from a start with parallel spins.", "Band gap (r²SCAN): 2.22 eV, indirect, from a point near k = (0.25, 0, 0) to Γ. The least direct gap is 2.46 eV, at Γ. Here k is in the reciprocal axes of the conventional cell."]}, "run_times": {"this_calculation": ["r²SCAN single point, 2 runs (10 atoms): 3 s (363 k-points) and 6 s (98 k-points, spin-polarised) on 4 vCPUs.", "r²SCAN relaxation (10 atoms, 98 k-points, 5 steps): 6 s on 4 vCPUs (AMD EPYC 9R45).", "r²SCAN single point with band energies, 3 runs (10 atoms, 98 k-points): from 4 s (bands at 11 k-points) to 11 s (bands at 8 k-points) on 4 vCPUs, summing to 22 s.", "Together these used 2.5 vCPU-minutes."]}}